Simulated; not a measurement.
{"formula": "LiYF4", "space_group": "I4_1/a", "property": "phonon spectrum", "method": {"name": "harmonic phonons by finite displacements in r²SCAN", "program": "The DFT code for the forces and phonopy 4.13 for the interpolation, with our own scripts for the force constants and sums", "known_error": "In our tests of r²SCAN on insulators without moments, the highest optical frequency at Γ, without any longitudinal shift, was typically 1.3% from the measured one (91 crystals) and the entropy at 298 K 1.2% (62), with nine in ten within about 6 and 4%, but one soft polar mode was 30% too low."}, "notes": ["The force constants are from frozen waves at 4 distinct wavevectors, on a superlattice that is at least 10 Å across.", "The LO–TO splitting is from Born charges and ε∞ found by perturbation theory with r²SCAN.", "The optical frequencies at Γ are without the shift of the longitudinal modes.", "The sums over the modes are given whether or not the crystal survives to each temperature, and leave out anharmonicity and thermal expansion.", "An instability between the calculated wavevectors could be missed, as could a weak one to a uniform strain.", "The Debye temperature is that of a Debye spectrum with the same mean frequency, and can lie far from the usual one, which rests on the sound waves.", "The dispersion's lines are in the reciprocal axes of the conventional cell, and run from Γ up to the wave that doubles the primitive cell. A point with * is interpolated, which is least sure for the lowest branches, and can make a real mode imaginary. At ζ = 0 the longitudinal modes have their shift for that direction.", "Wavevectors q are in the reciprocal axes of the conventional cell.", "The remaining notes are on the crystal's structure and ground state.", "The gap of a halide in r²SCAN is typically 25 to 35% too narrow, by our tests."], "caution": "The crystal's structure or ground state is in some doubt; see the notes after the results.", "values": {"has_imaginary_modes": false, "highest_frequency_cm-1": 587, "optical_frequencies_at_gamma_cm-1": [142, 142, 151, 151, 151, 176, 198, 198, 201, 237, 243, 253, 262, 293, 293, 323, 323, 327, 327, 329, 358, 364, 370, 371, 371, 377, 429, 436, 448, 450, 450, 473, 473], "highest_longitudinal_frequency_at_gamma_cm-1": 587, "frequencies_at_zone_boundary_cm-1": {"q = (1/2, 0, 1/2)": [65, 83, 102, 130, 138, 158, 173, 174, 179, 190, 203, 218, 224, 232, 268, 281, 282, 293, 307, 313, 330, 338, 343, 347, 353, 363, 377, 385, 395, 421, 430, 449, 458, 463, 499, 565], "q = (0, 0, 1)": [75, 75, 102, 102, 142, 142, 171, 171, 182, 182, 189, 189, 240, 240, 260, 260, 281, 281, 317, 317, 320, 320, 349, 349, 372, 372, 381, 381, 422, 422, 454, 454, 478, 478, 515, 515], "q = (1/2, 1/2, 0)": [86, 86, 116, 116, 140, 140, 163, 163, 183, 183, 211, 211, 221, 221, 269, 269, 303, 303, 313, 313, 323, 323, 360, 360, 371, 371, 385, 385, 401, 401, 425, 425, 480, 480, 507, 507]}, "dispersion_cm-1": {"(ζ, 0, 0)": {"ζ = 0": [0, 0, 0, 142, 151, 151, 151, 169, 176, 198, 198, 201, 237, 243, 253, 262, 293, 305, 323, 323, 327, 329, 358, 364, 370, 371, 371, 377, 377, 429, 436, 448, 450, 473, 473, 587], "ζ = 1/2*": [66, 80, 114, 123, 130, 146, 172, 179, 188, 191, 203, 220, 230, 231, 263, 268, 292, 294, 303, 316, 331, 336, 345, 353, 353, 363, 363, 392, 395, 422, 429, 450, 458, 463, 498, 566], "ζ = 1": [75, 75, 102, 102, 142, 142, 171, 171, 182, 182, 189, 189, 240, 240, 260, 260, 281, 281, 317, 317, 320, 320, 349, 349, 372, 372, 381, 381, 422, 422, 454, 454, 478, 478, 515, 515]}, "(ζ, ζ, 0)": {"ζ = 0": [0, 0, 0, 142, 151, 151, 151, 169, 176, 198, 198, 201, 237, 243, 253, 262, 293, 305, 323, 323, 327, 329, 358, 364, 370, 371, 371, 377, 377, 429, 436, 448, 450, 473, 473, 587], "ζ = 1/4*": [62, 63, 93, 140, 144, 146, 157, 165, 189, 196, 198, 214, 223, 224, 270, 274, 295, 297, 313, 316, 325, 336, 341, 353, 353, 362, 376, 391, 410, 416, 431, 440, 465, 467, 479, 568], "ζ = 1/2": [86, 86, 116, 116, 140, 140, 163, 163, 183, 183, 211, 211, 221, 221, 269, 269, 303, 303, 313, 313, 323, 323, 360, 360, 371, 371, 385, 385, 401, 401, 425, 425, 480, 480, 507, 507]}, "(0, 0, ζ)": {"ζ = 0": [0, 0, 0, 142, 142, 151, 151, 151, 176, 198, 198, 219, 237, 243, 262, 284, 293, 293, 323, 323, 327, 327, 329, 358, 370, 371, 371, 377, 429, 436, 448, 450, 450, 473, 473, 547], "ζ = 1/2*": [51, 51, 102, 114, 114, 163, 167, 167, 177, 177, 178, 227, 227, 238, 267, 283, 289, 289, 296, 317, 317, 343, 343, 348, 371, 371, 372, 400, 405, 429, 452, 452, 475, 475, 481, 538], "ζ = 1": [75, 75, 102, 102, 142, 142, 171, 171, 182, 182, 189, 189, 240, 240, 260, 260, 281, 281, 317, 317, 320, 320, 349, 349, 372, 372, 381, 381, 422, 422, 454, 454, 478, 478, 515, 515]}}, "density_of_states": {"bin_width_cm-1": 40, "percent_of_modes": [0, 3, 6, 8, 11, 10, 5, 10, 14, 11, 7, 8, 3, 2, 1]}, "mean_frequency_cm-1": 292, "mean_frequency_by_element_cm-1": {"Li": 403, "Y": 201, "F": 287}, "debye_temperature_of_the_mean_frequency_K": 560, "widest_gap_cm-1": 10, "branch_groups": [{"branches": 14, "range_cm-1": [0, 243], "kinetic_energy_percent": {"F": 65, "Y": 31}}, {"branches": 22, "range_cm-1": [253, 587], "kinetic_energy_percent": {"F": 67, "Li": 25}}], "zero_point_energy_meV_per_atom": 54.3, "vibrational_free_energy_meV_per_atom": {"50 K": 54, "100 K": 53, "200 K": 43, "298 K": 25, "600 K": -70, "1000 K": -252}, "vibrational_entropy_J_per_K_mol_atoms": {"50 K": 1.2, "100 K": 4.9, "200 K": 13.9, "298 K": 21.6, "600 K": 37.4, "1000 K": 49.7}, "isochoric_heat_capacity_J_per_K_mol_atoms": {"50 K": 2.8, "100 K": 8.7, "200 K": 17.3, "298 K": 20.8, "600 K": 23.8, "1000 K": 24.5}, "isochoric_specific_heat_at_298_K_J_per_g_K": 0.727, "mean_on_site_force_constant_N_per_m": {"Li": 71, "Y": 277, "F": 106}, "rms_displacement_along_one_axis_at_298_K_Å": {"Li": 0.113, "Y": 0.077, "F": 0.105}, "rms_displacement_along_one_axis_at_0_K_Å": {"Li": 0.083, "Y": 0.036, "F": 0.062}, "rms_displacement_by_axis_at_298_K_Å": {"Li": {"c": 0.127, "perpendicular to c": 0.105}, "Y": {"c": 0.069, "perpendicular to c": 0.08}, "F": {"c": 0.103, "perpendicular to c": 0.107}}}, "measured": ["Measured: heat capacity 136 J/(mol K), or 22.6 J/(K·mol of atoms) (scheelite).", "Measured: heat capacity 136 J/(mol K), or 22.6 J/(K·mol of atoms) (tetragonal, single crystal, 300 K).", "Measured: highest zone-centre phonon 447 cm⁻¹ (Raman)."], "structure": {"origin_choice": 2, "cell": {"a": 5.158, "c": 10.73}, "sites": [["Li", "4a", 0, 0.25, 0.125], ["Y", "4b", 0, 0.25, 0.625], ["F", "16f", 0.1638, 0.0305, 0.794]], "relaxed_in": "r²SCAN", "starting_structure": "a measured one from the Crystallography Open Database"}, "ground_state": {"method": "r²SCAN", "program": "dft", "energy_above_hull_meV_per_atom": 0, "magnetic_order": "none"}, "notes_on_the_results": {"notes": ["The zone's boundary is listed only where a wave doubles the cell. The softest mode there has 49% of its kinetic energy on Y and 48% on F, and moves the atoms mostly perpendicular to c. F moves furthest.", "The remaining notes are on the crystal's structure and ground state.", "Learned potentials relaxed some other structures of this formula and put them higher, and DFT didn't calculate them, so one may still be lower."]}, "run_times": {"this_property": ["r²SCAN single point, 11 runs (12 atoms, 128 k-points): 7 to 15 s each on 4 vCPUs (AMD EPYC), summing to 2.4 min.", "r²SCAN single point, 32 runs (24 atoms, 64 k-points): 7 to 13 s each on 16 vCPUs (AMD EPYC), summing to 5.3 min.", "r²SCAN DFPT permittivity and Born charges with their ground state (12 atoms, 75 k-points, further k-points of its own for the field's response): 5 s on 16 vCPUs (AMD EPYC).", "phonopy, phonon spectrum and thermal properties from given force constants (12 atoms): 6 s on 4 vCPUs (AMD EPYC).", "phonopy, phonon density of states from given force constants (12 atoms): 4 s on 4 vCPUs (AMD EPYC).", "phonopy, phonon dispersion from given force constants (12 atoms): 2 s on 4 vCPUs (AMD EPYC).", "Together these used 96 vCPU-minutes."]}}